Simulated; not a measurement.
{"formula": "Ni8Zn2Sn", "space_group": "C2/m", "property": "band gap", "method": {"name": "HSE06, without phonons or spin–orbit coupling", "program": "dft", "known_error": "In our tests HSE06 closed several narrow gaps, of up to 0.3 eV, and an optical one of 0.75 eV. A zero can also be false where the real crystal has a lower symmetry."}, "caution": "The crystal's structure or ground state is in some doubt; see the notes after the results.", "values": {"band_gap_eV": 0.0}, "structure": {"cell": {"a": 12.899, "b": 3.64, "c": 5.656, "beta": 105.31}, "sites": [["Ni", "4i", 0.0919, 0, 0.4656], ["Ni", "4i", 0.1845, 0, 0.9109], ["Ni", "4i", 0.3585, 0, 0.8084], ["Ni", "4i", 0.4544, 0, 0.2849], ["Zn", "4i", 0.2746, 0, 0.3561], ["Sn", "2a", 0, 0, 0]], "relaxed_in": "r²SCAN", "starting_structure": "a calculated one from the Alexandria database"}, "ground_state": {"method": "r²SCAN", "program": "dft", "energy_above_hull_meV_per_atom": 46, "band_gap_eV": 0.0, "band_gap_with_spin_orbit_eV": 0.0, "magnetic_order": "ferromagnetic", "kind_of_order_is_decided_in_this_method": false}, "notes_on_the_results": {"notes": ["Neither spin has a gap at the Fermi level in HSE06.", "The remaining notes are on the crystal's structure and ground state.", "The magnetic order is undecided, since the lowest states are too close to rank with confidence. DFT often gives a metal weak moments that the real one lacks, so this one's may not be real."]}, "run_times": {"this_property": ["HSE06 single point with band energies (11 atoms, 135 k-points, bands at 15 k-points, spin-polarised): 92 s on 16 vCPUs (AMD EPYC).", "HSE06 single point (11 atoms, 135 k-points, spin-polarised): 75 s on 16 vCPUs (AMD EPYC).", "Together these used 45 vCPU-minutes."]}}